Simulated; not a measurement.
{"material": "amorphous Si₁O₁.₄₅N₀.₃₆ on SiGe", "family": "amorphous insulators on silicon, germanium and other cubic channels", "design": {"channel": "SiGe", "host": "Si", "guest": "Si", "share": 0.3, "nitrogen": 0.2}, "what": "one periodic stack of amorphous Si₁O₁.₄₅N₀.₃₆ and SiGe(001), with two interfaces", "formula": "Ge44N20O84Si93", "method": "A stack is periodic, with two abrupt interfaces on SiGe(001), and has no native oxide, interlayer, hydrogen or fixed charge. The insulator has just enough extra anions to take the electrons of the faces' cut bonds. The channel is an unstrained, ordered cell of eight atoms, and not a random alloy. The insulator was melted and quenched between the faces by the learned potential PET-MAD, with every mass set to 25 u, under restraints that keep the channel whole, its back bonds free of anions, the anions apart and the film unpolarised. Then r²SCAN relaxed it for up to about eight steps at one k-point, with the channel's inner planes held, and lined up the two sides by the potentials at their atoms. The insulator's edges are medians over 6 cells of the glass alone, which PET-MAD quenched and r²SCAN relaxed. They are from PBE0 with 1/ε∞ of exact exchange, in one snapshot of PET-MAD's zero-point and 300 K vibrations. The channel's edges are HSE06's at r²SCAN's lattice, with the valence edge raised as spin–orbit coupling raises r²SCAN's. The code is our DFT code, but for the channel's lattice and spin–orbit shift and the glass's ε∞, which are VASP's.", "check_against_measurements": {"summary": "This method failed its check, against internal photoemission from one group on 12 channels and photoemission from seven groups on silicon. Between channels, a change in the insulator's conduction edge over the channel's valence edge was 0.68 eV off (root mean square), where 0.5 was allowed and predicting no change gives 0.70. A change of insulator was 0.69 eV off for electrons, against 0.64, and 0.87 for holes, against 0.92. Without silica, both were about twice as far off as predicting no change. Against internal photoemission, the conduction edges of insulators other than silica lay 0.5 eV too low on silicon, on average, and 0.5 eV too high on germanium. Barriers for holes were 0.7 eV too high on average, and Al₂O₃'s and HfO₂'s on silicon 0.9 to 2.3 eV too high. Nine of the alloy channels weren't compared, SiGe among them. The channel's gap, which the barrier for electrons subtracts, is unchecked, as are the density, the permittivity and the bonds.", "properties": {}}, "caveats": ["The potential feels no long-range field, and it sets where the ions near the interface end up, and so the interface's dipole. Melting eight pairs again in r²SCAN moved their mean barriers by up to 0.7 eV, and the standard errors leave that out.", "A stack has a gap if r²SCAN gives it over 0.3 eV at its one k-point. The others are averaged in, and the mean is unsound if they are the majority.", "By our own rule, a cell is partly crystallised if its cations' strongest Bragg peak is over half a perfect crystal's. Glassy ones have 0.15 to 0.4 of it, and some lie between.", "The hybrid's gaps of these glasses can miss those of real films by about 2 eV either way. Silica's is 9.9 eV against a measured 8.9 (Afanas'ev and Stesmans, 2000)."], "this_stack": {"electron_barrier_ev": null, "hole_barrier_ev": null, "r2scan_gap_at_one_k_point_ev": 0.277}, "mean_of_all_stacks": {"electron_barrier_ev": null, "hole_barrier_ev": null, "percent_with_a_gap": 40.0}, "partly_crystallised": false, "strongest_bragg_peak_of_the_cations": 0.17, "mean_atom_of_the_channel_faces": {"bonds_to_insulator_anions": 1.875, "bonds_to_insulator_cations": 0.125, "bonds_along_the_face": 0.125, "share_with_under_four_bonds": 0.0}, "largest_force_left_ev_angstrom": 0.109, "quench_ps": 13.8, "structure_from_learned_potential": {"lattice_angstrom": [[11.106, 0.0, 0.0], [0.0, 11.106, 0.0], [0.0, 0.0, 32.554]], "sites_fractional": [["Si", 0.9749, 0.9593, 0.4308], ["Ge", 0.2723, 0.2796, 0.4195], ["Si", 0.9871, 0.476, 0.4185], ["Ge", 0.2592, 0.7871, 0.4273], ["Si", 0.5033, 0.9648, 0.4247], ["Ge", 0.7617, 0.2798, 0.4279], ["Si", 0.476, 0.4911, 0.4175], ["Ge", 0.8016, 0.8074, 0.4304], ["Si", 0.1207, 0.3709, 0.3774], ["Ge", 0.3946, 0.123, 0.3866], ["Si", 0.1158, 0.8839, 0.3827], ["Ge", 0.3671, 0.6351, 0.3821], ["Si", 0.6237, 0.3817, 0.3815], ["Ge", 0.8805, 0.1234, 0.3906], ["Si", 0.6393, 0.8686, 0.3823], ["Ge", 0.8796, 0.6346, 0.3865], ["Si", 0.9987, 0.2403, 0.3411], ["Ge", 0.2519, 0.0082, 0.3427], ["Si", 0.0044, 0.7502, 0.3413], ["Ge", 0.2451, 0.5041, 0.3396], ["Si", 0.5069, 0.2496, 0.341], ["Ge", 0.7522, 0.0068, 0.3423], ["Si", 0.5063, 0.7501, 0.3412], ["Ge", 0.7502, 0.5096, 0.3418], ["Si", 0.1223, 0.125, 0.2985], ["Ge", 0.3778, 0.375, 0.2985], ["Si", 0.1223, 0.625, 0.2985], ["Ge", 0.3778, 0.875, 0.2985], ["Si", 0.6223, 0.125, 0.2985], ["Ge", 0.8778, 0.375, 0.2985], ["Si", 0.6223, 0.625, 0.2985], ["Ge", 0.8778, 0.875, 0.2985], ["Si", 0.0027, 0.0, 0.2559], ["Ge", 0.2472, 0.25, 0.2559], ["Si", 0.0027, 0.5, 0.2559], ["Ge", 0.2472, 0.75, 0.2559], ["Si", 0.5027, 0.0, 0.2559], ["Ge", 0.7472, 0.25, 0.2559], ["Si", 0.5027, 0.5, 0.2559], ["Ge", 0.7472, 0.75, 0.2559], ["Si", 0.1223, 0.375, 0.2132], ["Ge", 0.3778, 0.125, 0.2132], ["Si", 0.1223, 0.875, 0.2132], ["Ge", 0.3778, 0.625, 0.2132], ["Si", 0.6223, 0.375, 0.2132], ["Ge", 0.8778, 0.125, 0.2132], ["Si", 0.6223, 0.875, 0.2132], ["Ge", 0.8778, 0.625, 0.2132], ["Si", 0.0027, 0.25, 0.1706], ["Ge", 0.2472, 0.0, 0.1706], ["Si", 0.0027, 0.75, 0.1706], ["Ge", 0.2472, 0.5, 0.1706], ["Si", 0.5027, 0.25, 0.1706], ["Ge", 0.7472, 0.0, 0.1706], ["Si", 0.5027, 0.75, 0.1706], ["Ge", 0.7472, 0.5, 0.1706], ["Si", 0.1223, 0.125, 0.1279], ["Ge", 0.3778, 0.375, 0.1279], ["Si", 0.1223, 0.625, 0.1279], ["Ge", 0.3778, 0.875, 0.1279], ["Si", 0.6223, 0.125, 0.1279], ["Ge", 0.8778, 0.375, 0.1279], ["Si", 0.6223, 0.625, 0.1279], ["Ge", 0.8778, 0.875, 0.1279], ["Si", 0.0088, 0.9993, 0.0817], ["Ge", 0.254, 0.242, 0.0818], ["Si", 0.0063, 0.5002, 0.0858], ["Ge", 0.2458, 0.7509, 0.0821], ["Si", 0.4958, 0.009, 0.084], ["Ge", 0.7445, 0.2494, 0.0854], ["Si", 0.4995, 0.507, 0.0865], ["Ge", 0.7484, 0.7452, 0.0883], ["Si", 0.1234, 0.3729, 0.0434], ["Ge", 0.3914, 0.1334, 0.0306], ["Si", 0.1307, 0.8739, 0.0339], ["Ge", 0.3757, 0.6193, 0.0398], ["Si", 0.6192, 0.3851, 0.0462], ["Ge", 0.8755, 0.1279, 0.0422], ["Si", 0.6171, 0.8692, 0.0505], ["Ge", 0.8801, 0.6281, 0.0458], ["Si", 0.9713, 0.2849, 0.0044], ["Ge", 0.2797, 0.9809, 0.982], ["Si", 0.9721, 0.7636, 0.0012], ["Ge", 0.2747, 0.4624, 0.9986], ["Si", 0.5138, 0.292, 0.9928], ["Ge", 0.7543, 0.9722, 0.0074], ["Si", 0.4914, 0.7681, 0.0047], ["Ge", 0.7574, 0.4951, 0.0028], ["O", 0.5165, 0.9316, 0.8989], ["O", 0.3724, 0.4377, 0.8807], ["O", 0.6376, 0.135, 0.683], ["Si", 0.793, 0.3201, 0.7819], ["Si", 0.1729, 0.6054, 0.654], ["O", 0.379, 0.3936, 0.4334], ["Si", 0.5994, 0.9815, 0.8605], ["Si", 0.1334, 0.3634, 0.6933], ["N", 0.7344, 0.6673, 0.808], ["Si", 0.7349, 0.2437, 0.6906], ["O", 0.1415, 0.9186, 0.5509], ["Si", 0.6568, 0.9149, 0.5034], ["O", 0.7254, 0.2657, 0.821], ["N", 0.1304, 0.6662, 0.6063], ["Si", 0.6032, 0.2625, 0.8464], ["Si", 0.547, 0.7493, 0.651], ["O", 0.041, 0.9794, 0.4759], ["O", 0.0301, 0.0702, 0.7111], ["Si", 0.3498, 0.4567, 0.6194], ["O", 0.9377, 0.6431, 0.5006], ["O", 0.5869, 0.9824, 0.4653], ["N", 0.0064, 0.7246, 0.8102], ["N", 0.8189, 0.4723, 0.7664], ["Si", 0.5528, 0.8968, 0.9449], ["N", 0.0147, 0.3329, 0.7239], ["Si", 0.9754, 0.4186, 0.7648], ["N", 0.4258, 0.8814, 0.9743], ["O", 0.8662, 0.3796, 0.9918], ["Si", 0.1607, 0.959, 0.5995], ["Si", 0.4256, 0.4661, 0.8351], ["Si", 0.8745, 0.6625, 0.8311], ["O", 0.0305, 0.2389, 0.9615], ["O", 0.5626, 0.9985, 0.7475], ["O", 0.5946, 0.7411, 0.9611], ["Si", 0.1003, 0.793, 0.8489], ["Si", 0.327, 0.2361, 0.7387], ["O", 0.3861, 0.9791, 0.7993], ["O", 0.316, 0.5244, 0.5767], ["O", 0.2029, 0.8108, 0.4783], ["N", 0.2638, 0.3724, 0.7247], ["O", 0.9351, 0.311, 0.7968], ["O", 0.888, 0.0667, 0.9344], ["Si", 0.2318, 0.6421, 0.5664], ["O", 0.4421, 0.1957, 0.4932], ["Si", 0.8108, 0.5495, 0.5912], ["Si", 0.7484, 0.712, 0.6763], ["O", 0.7494, 0.0204, 0.5202], ["O", 0.2435, 0.5181, 0.9471], ["O", 0.7429, 0.2526, 0.7418], ["N", 0.6279, 0.6186, 0.661], ["O", 0.7907, 0.6699, 0.5626], ["O", 0.1067, 0.2484, 0.6635], ["O", 0.0235, 0.4097, 0.5095], ["O", 0.3143, 0.4359, 0.8051], ["Si", 0.6196, 0.4716, 0.6443], ["O", 0.2277, 0.9169, 0.7027], ["N", 0.8788, 0.6224, 0.8788], ["O", 0.2183, 0.7396, 0.8241], ["O", 0.0887, 0.7335, 0.8938], ["Si", 0.1935, 0.2409, 0.5909], ["Si", 0.9521, 0.7113, 0.9113], ["O", 0.6341, 0.2658, 0.9634], ["Si", 0.247, 0.475, 0.7632], ["Si", 0.721, 0.5941, 0.7601], ["Si", 0.4464, 0.6468, 0.7713], ["O", 0.1601, 0.606, 0.5248], ["O", 0.2179, 0.2442, 0.4688], ["O", 0.0666, 0.3004, 0.5791], ["Si", 0.9862, 0.2032, 0.6916], ["O", 0.3318, 0.7482, 0.5552], ["Si", 0.3726, 0.4725, 0.9285], ["O", 0.4649, 0.2117, 0.7265], ["O", 0.8776, 0.8399, 0.9127], ["O", 0.6617, 0.8313, 0.6682], ["O", 0.548, 0.8692, 0.5333], ["O", 0.3117, 0.5596, 0.6535], ["Si", 0.3393, 0.9099, 0.6698], ["Si", 0.9628, 0.3421, 0.5487], ["O", 0.525, 0.7594, 0.6021], ["N", 0.583, 0.8663, 0.825], ["N", 0.2922, 0.6219, 0.7586], ["N", 0.6856, 0.9661, 0.9548], ["O", 0.6744, 0.3738, 0.6754], ["N", 0.4808, 0.6132, 0.8233], ["Si", 0.1539, 0.046, 0.8862], ["O", 0.4355, 0.0165, 0.6779], ["Si", 0.7511, 0.1683, 0.5215], ["Si", 0.6048, 0.7076, 0.8366], ["O", 0.7392, 0.9899, 0.8748], ["O", 0.5151, 0.3558, 0.8233], ["Si", 0.1627, 0.0305, 0.7262], ["O", 0.9787, 0.6806, 0.9597], ["Si", 0.7105, 0.3474, 0.9293], ["O", 0.3091, 0.2035, 0.7869], ["O", 0.272, 0.2302, 0.5482], ["O", 0.7791, 0.6797, 0.7238], ["Si", 0.0295, 0.7594, 0.6365], ["Si", 0.5775, 0.5407, 0.5007], ["Si", 0.6089, 0.6176, 0.9292], ["O", 0.0817, 0.5427, 0.4501], ["O", 0.5319, 0.4073, 0.5114], ["O", 0.5601, 0.1205, 0.8492], ["N", 0.8767, 0.7176, 0.6437], ["O", 0.2514, 0.1389, 0.7133], ["O", 0.4193, 0.7861, 0.672], ["O", 0.8759, 0.871, 0.9957], ["O", 0.3908, 0.8777, 0.4326], ["O", 0.2818, 0.9131, 0.6233], ["O", 0.8777, 0.2277, 0.5354], ["Si", 0.9513, 0.1926, 0.9226], ["Si", 0.2991, 0.1774, 0.5036], ["O", 0.1682, 0.0153, 0.7762], ["O", 0.2775, 0.3293, 0.6191], ["Si", 0.1466, 0.6583, 0.7889], ["N", 0.7008, 0.5018, 0.9466], ["O", 0.5249, 0.6371, 0.5319], ["O", 0.0447, 0.8984, 0.6228], ["O", 0.469, 0.7859, 0.7596], ["O", 0.4868, 0.4296, 0.6296], ["O", 0.106, 0.4851, 0.6684], ["N", 0.6933, 0.2361, 0.4767], ["Si", 0.5636, 0.267, 0.506], ["N", 0.4006, 0.3725, 0.969], ["O", 0.841, 0.2896, 0.9149], ["O", 0.624, 0.3323, 0.8898], ["O", 0.2689, 0.0351, 0.498], ["O", 0.1059, 0.7164, 0.6781], ["Si", 0.4791, 0.7559, 0.5558], ["O", 0.6894, 0.4769, 0.6001], ["O", 0.8928, 0.4526, 0.5688], ["O", 0.167, 0.1025, 0.6029], ["O", 0.2542, 0.0919, 0.8535], ["O", 0.053, 0.1544, 0.8891], ["O", 0.0941, 0.9352, 0.8593], ["O", 0.5722, 0.5784, 0.7514], ["N", 0.7452, 0.794, 0.4865], ["O", 0.6294, 0.2102, 0.5469], ["Si", 0.0509, 0.5499, 0.4993], ["Si", 0.2763, 0.0719, 0.805], ["Si", 0.1636, 0.9344, 0.5018], ["N", 0.0975, 0.5143, 0.775], ["O", 0.5319, 0.5715, 0.4544], ["Si", 0.7989, 0.6689, 0.5126], ["O", 0.2146, 0.0066, 0.9302], ["O", 0.8836, 0.586, 0.6336], ["O", 0.8835, 0.3875, 0.4369], ["O", 0.7228, 0.5494, 0.4986], ["Si", 0.5265, 0.0875, 0.709], ["N", 0.8597, 0.2077, 0.6668], ["Si", 0.5029, 0.911, 0.7818], ["O", 0.4695, 0.581, 0.9302], ["O", 0.6317, 0.6867, 0.8857], ["Si", 0.8015, 0.9607, 0.9188]]}, "structure_after_r2scan": {"lattice_angstrom": [[11.106, 0.0, 0.0], [0.0, 11.106, 0.0], [0.0, 0.0, 32.554]], "sites_fractional": [["Si", 0.9732, 0.9552, 0.4313], ["Ge", 0.2707, 0.2758, 0.4213], ["Si", 0.9864, 0.4712, 0.4185], ["Ge", 0.2595, 0.7868, 0.4272], ["Si", 0.5029, 0.9614, 0.4252], ["Ge", 0.761, 0.2771, 0.4289], ["Si", 0.4718, 0.4894, 0.4207], ["Ge", 0.8013, 0.8035, 0.4308], ["Si", 0.1213, 0.3667, 0.3779], ["Ge", 0.3946, 0.1221, 0.3879], ["Si", 0.1156, 0.8815, 0.3829], ["Ge", 0.367, 0.6336, 0.3834], ["Si", 0.6219, 0.3817, 0.3838], ["Ge", 0.8789, 0.1219, 0.3916], ["Si", 0.6386, 0.8668, 0.3825], ["Ge", 0.8805, 0.6324, 0.3873], ["Si", 0.9972, 0.2387, 0.341], ["Ge", 0.2515, 0.0069, 0.343], ["Si", 0.0031, 0.749, 0.341], ["Ge", 0.2451, 0.5027, 0.34], ["Si", 0.5065, 0.2502, 0.3416], ["Ge", 0.7517, 0.0049, 0.3422], ["Si", 0.505, 0.7491, 0.3412], ["Ge", 0.7491, 0.5079, 0.3424], ["Si", 0.1223, 0.125, 0.2985], ["Ge", 0.3778, 0.375, 0.2985], ["Si", 0.1223, 0.625, 0.2985], ["Ge", 0.3778, 0.875, 0.2985], ["Si", 0.6223, 0.125, 0.2985], ["Ge", 0.8778, 0.375, 0.2985], ["Si", 0.6223, 0.625, 0.2985], ["Ge", 0.8778, 0.875, 0.2985], ["Si", 0.0027, 0.0, 0.2559], ["Ge", 0.2472, 0.25, 0.2559], ["Si", 0.0027, 0.5, 0.2559], ["Ge", 0.2472, 0.75, 0.2559], ["Si", 0.5027, 0.0, 0.2559], ["Ge", 0.7472, 0.25, 0.2559], ["Si", 0.5027, 0.5, 0.2559], ["Ge", 0.7472, 0.75, 0.2559], ["Si", 0.1223, 0.375, 0.2132], ["Ge", 0.3778, 0.125, 0.2132], ["Si", 0.1223, 0.875, 0.2132], ["Ge", 0.3778, 0.625, 0.2132], ["Si", 0.6223, 0.375, 0.2132], ["Ge", 0.8778, 0.125, 0.2132], ["Si", 0.6223, 0.875, 0.2132], ["Ge", 0.8778, 0.625, 0.2132], ["Si", 0.0027, 0.25, 0.1706], ["Ge", 0.2472, 0.0, 0.1706], ["Si", 0.0027, 0.75, 0.1706], ["Ge", 0.2472, 0.5, 0.1706], ["Si", 0.5027, 0.25, 0.1706], ["Ge", 0.7472, 0.0, 0.1706], ["Si", 0.5027, 0.75, 0.1706], ["Ge", 0.7472, 0.5, 0.1706], ["Si", 0.1223, 0.125, 0.1279], ["Ge", 0.3778, 0.375, 0.1279], ["Si", 0.1223, 0.625, 0.1279], ["Ge", 0.3778, 0.875, 0.1279], ["Si", 0.6223, 0.125, 0.1279], ["Ge", 0.8778, 0.375, 0.1279], ["Si", 0.6223, 0.625, 0.1279], ["Ge", 0.8778, 0.875, 0.1279], ["Si", 0.0063, 0.9994, 0.0818], ["Ge", 0.2538, 0.2419, 0.0824], ["Si", 0.004, 0.5005, 0.0862], ["Ge", 0.2446, 0.7519, 0.0826], ["Si", 0.4938, 0.0081, 0.0844], ["Ge", 0.7435, 0.2504, 0.0861], ["Si", 0.4977, 0.5074, 0.0871], ["Ge", 0.7477, 0.7459, 0.0891], ["Si", 0.1197, 0.3697, 0.0445], ["Ge", 0.3874, 0.131, 0.0306], ["Si", 0.1266, 0.8716, 0.0341], ["Ge", 0.371, 0.6171, 0.0406], ["Si", 0.6146, 0.3827, 0.0473], ["Ge", 0.8698, 0.1261, 0.0423], ["Si", 0.6121, 0.8655, 0.0516], ["Ge", 0.8753, 0.626, 0.0462], ["Si", 0.966, 0.2839, 0.0056], ["Ge", 0.2721, 0.9792, 0.9837], ["Si", 0.9657, 0.763, 0.0023], ["Ge", 0.2676, 0.4608, 0.0002], ["Si", 0.5067, 0.2909, 0.9946], ["Ge", 0.747, 0.9697, 0.0089], ["Si", 0.4843, 0.7661, 0.0057], ["Ge", 0.7505, 0.4932, 0.004], ["O", 0.5066, 0.9339, 0.9009], ["O", 0.3626, 0.4366, 0.8824], ["O", 0.6267, 0.1329, 0.685], ["Si", 0.7833, 0.3186, 0.7832], ["Si", 0.1666, 0.5994, 0.6541], ["O", 0.3744, 0.3914, 0.4358], ["Si", 0.5889, 0.9807, 0.8617], ["Si", 0.1239, 0.3591, 0.6945], ["N", 0.722, 0.6661, 0.8091], ["Si", 0.7252, 0.2411, 0.6919], ["O", 0.1406, 0.9123, 0.5515], ["Si", 0.6554, 0.9066, 0.5036], ["O", 0.7149, 0.266, 0.8227], ["N", 0.1249, 0.6601, 0.6066], ["Si", 0.5917, 0.2615, 0.8473], ["Si", 0.5401, 0.7478, 0.6529], ["O", 0.0392, 0.974, 0.4766], ["O", 0.0198, 0.0671, 0.7131], ["Si", 0.3438, 0.4505, 0.62], ["O", 0.934, 0.6329, 0.4995], ["O", 0.5875, 0.9764, 0.4657], ["N", 0.9969, 0.7203, 0.8124], ["N", 0.8082, 0.4713, 0.769], ["Si", 0.5444, 0.8962, 0.9462], ["N", 0.0051, 0.3297, 0.7252], ["Si", 0.965, 0.4163, 0.7653], ["N", 0.4193, 0.8819, 0.9768], ["O", 0.8635, 0.3817, 0.9947], ["Si", 0.1572, 0.9521, 0.6001], ["Si", 0.4129, 0.4652, 0.8362], ["Si", 0.8621, 0.6616, 0.832], ["O", 0.0222, 0.2387, 0.9623], ["O", 0.5499, 0.9994, 0.7503], ["O", 0.5851, 0.7393, 0.9627], ["Si", 0.0907, 0.7898, 0.8502], ["Si", 0.3165, 0.2336, 0.7405], ["O", 0.3748, 0.9769, 0.8029], ["O", 0.3064, 0.5154, 0.5773], ["O", 0.2019, 0.8047, 0.4787], ["N", 0.2535, 0.3691, 0.7265], ["O", 0.925, 0.3098, 0.7981], ["O", 0.8761, 0.0684, 0.9369], ["Si", 0.2267, 0.6356, 0.5666], ["O", 0.4436, 0.1875, 0.4939], ["Si", 0.8103, 0.5405, 0.5923], ["Si", 0.7421, 0.7081, 0.6769], ["O", 0.748, 0.0114, 0.521], ["O", 0.2352, 0.5167, 0.9492], ["O", 0.7332, 0.2507, 0.7434], ["N", 0.6208, 0.6159, 0.6614], ["O", 0.7936, 0.6593, 0.563], ["O", 0.0976, 0.2435, 0.6654], ["O", 0.02, 0.403, 0.5106], ["O", 0.3003, 0.4338, 0.807], ["Si", 0.6139, 0.4681, 0.645], ["O", 0.2192, 0.9127, 0.7052], ["N", 0.8636, 0.6264, 0.8803], ["O", 0.2088, 0.74, 0.825], ["O", 0.0795, 0.7284, 0.8949], ["Si", 0.1952, 0.232, 0.5913], ["Si", 0.9424, 0.7121, 0.9122], ["O", 0.6262, 0.2638, 0.9651], ["Si", 0.2352, 0.4725, 0.7644], ["Si", 0.7101, 0.5923, 0.7609], ["Si", 0.4351, 0.6452, 0.7723], ["O", 0.155, 0.6015, 0.525], ["O", 0.2181, 0.2402, 0.4711], ["O", 0.0688, 0.2902, 0.5787], ["Si", 0.9756, 0.1996, 0.6927], ["O", 0.3295, 0.7395, 0.556], ["Si", 0.3637, 0.4705, 0.9301], ["O", 0.4546, 0.2103, 0.7287], ["O", 0.8726, 0.8431, 0.915], ["O", 0.655, 0.8278, 0.671], ["O", 0.5463, 0.8589, 0.5331], ["O", 0.3054, 0.5539, 0.6541], ["Si", 0.3308, 0.9041, 0.6721], ["Si", 0.9622, 0.3331, 0.5496], ["O", 0.5169, 0.7659, 0.6045], ["N", 0.5716, 0.8652, 0.8269], ["N", 0.2814, 0.6193, 0.7608], ["N", 0.6782, 0.9618, 0.9567], ["O", 0.6641, 0.372, 0.6776], ["N", 0.4691, 0.6115, 0.8246], ["Si", 0.1434, 0.0437, 0.8878], ["O", 0.4248, 0.013, 0.6804], ["Si", 0.7511, 0.159, 0.5225], ["Si", 0.5929, 0.7067, 0.8375], ["O", 0.7284, 0.9893, 0.8766], ["O", 0.5027, 0.3545, 0.8249], ["Si", 0.1523, 0.0268, 0.7279], ["O", 0.9674, 0.6805, 0.9609], ["Si", 0.6994, 0.3461, 0.9302], ["O", 0.2989, 0.2016, 0.7889], ["O", 0.2778, 0.2188, 0.55], ["O", 0.7713, 0.6752, 0.7248], ["Si", 0.0248, 0.7541, 0.6364], ["Si", 0.5726, 0.5331, 0.5043], ["Si", 0.5997, 0.6157, 0.93], ["O", 0.0825, 0.5331, 0.4506], ["O", 0.5304, 0.3981, 0.5143], ["O", 0.5496, 0.1197, 0.8509], ["N", 0.8718, 0.7125, 0.6449], ["O", 0.2416, 0.1349, 0.7158], ["O", 0.4128, 0.7816, 0.6753], ["O", 0.8725, 0.8731, 0.9986], ["O", 0.3909, 0.8755, 0.4353], ["O", 0.2747, 0.9036, 0.6255], ["O", 0.878, 0.2179, 0.5366], ["Si", 0.941, 0.1922, 0.9238], ["Si", 0.3009, 0.17, 0.5045], ["O", 0.1571, 0.0127, 0.7783], ["O", 0.2741, 0.3214, 0.621], ["Si", 0.1372, 0.6558, 0.79], ["N", 0.6914, 0.4996, 0.9481], ["O", 0.5275, 0.6251, 0.5387], ["O", 0.0389, 0.8934, 0.6229], ["O", 0.4561, 0.7852, 0.7619], ["O", 0.4818, 0.4271, 0.6293], ["O", 0.0989, 0.4811, 0.6697], ["N", 0.6946, 0.2311, 0.4782], ["Si", 0.5645, 0.259, 0.5075], ["N", 0.3934, 0.3719, 0.9712], ["O", 0.831, 0.2898, 0.917], ["O", 0.6118, 0.3287, 0.8913], ["O", 0.2675, 0.0288, 0.4986], ["O", 0.1015, 0.7119, 0.6782], ["Si", 0.4768, 0.7499, 0.5577], ["O", 0.6879, 0.4701, 0.6017], ["O", 0.8936, 0.4404, 0.5722], ["O", 0.167, 0.0951, 0.6049], ["O", 0.2424, 0.091, 0.8554], ["O", 0.0411, 0.1511, 0.8906], ["O", 0.0839, 0.9312, 0.8622], ["O", 0.561, 0.5783, 0.7526], ["N", 0.744, 0.7861, 0.4869], ["O", 0.6299, 0.2004, 0.5481], ["Si", 0.0486, 0.5419, 0.4992], ["Si", 0.2648, 0.0703, 0.8067], ["Si", 0.1623, 0.9282, 0.5021], ["N", 0.0861, 0.5128, 0.7757], ["O", 0.5188, 0.5686, 0.4595], ["Si", 0.7967, 0.6598, 0.5127], ["O", 0.2043, 0.0088, 0.9328], ["O", 0.8768, 0.5802, 0.6359], ["O", 0.8821, 0.3855, 0.4379], ["O", 0.7176, 0.5415, 0.4997], ["Si", 0.5154, 0.0861, 0.7108], ["N", 0.8493, 0.2039, 0.6687], ["Si", 0.4902, 0.9101, 0.7838], ["O", 0.4608, 0.5785, 0.9325], ["O", 0.6187, 0.6869, 0.887], ["Si", 0.7924, 0.9612, 0.9201]]}, "definitions": "The barrier for holes is the channel's valence edge less the insulator's, and that for electrons is the insulator's conduction edge less the channel's. By our own rule, the glass's valence edge passes over one filled level for every 20 anions, which in oxides usually puts it 0.2 to 0.7 eV under the highest, and with nitrogen can put it further. Its conduction edge passes over up to as many empty levels that are spread over fewer than ten atoms.", "notes_on_the_results": {"why_null": "Most of this design's stacks have no gap, so charge can cross their interfaces and pin the line-up. The mean barriers are left null, as are those of each stack with no gap."}, "run_times": ["r²SCAN and HSE06 on the channel's crystal in our DFT code (8 atoms): 40 s on 16 vCPUs (AMD EPYC).", "melt, quench and vibrations of the glass with PET-MAD, 6 runs (121 atoms): 1,526 to 1,768 s each on 4 vCPUs (Intel Xeon).", "r²SCAN relaxation of the glass in our DFT code, 6 runs (121 atoms): 119 to 493 s each on 16 vCPUs (AMD EPYC, Intel Xeon).", "levels of the glass in our DFT code, once with HSE06 and twice with dielectric-dependent PBE0, 6 runs (121 atoms): 172 to 542 s each on 16 vCPUs (AMD EPYC, Intel Xeon).", "melt and quench of the insulator on the channel with PET-MAD, 10 runs (241 atoms): 733 to 1,378 s each on 16 vCPUs (AMD EPYC, Intel Xeon).", "r²SCAN relaxation of the stack in our DFT code, 10 runs (241 atoms): 123 to 526 s each on 16 vCPUs (AMD EPYC, Intel Xeon)."]}